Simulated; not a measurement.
{"formula": "Ca3Al3TaSi2O14", "space_group": "P321", "property": "Bader charges", "method": {"name": "r²SCAN, with Bader's analysis of the density", "program": "our DFT code", "known_error": "In our tests on over 100 crystals, our DFT code's and VASP's mean charges of an element differed by 0.01 e in the median, and by about 0.3 e at most, in perchlorates, where our DFT code's match a calculation with all the electrons."}, "notes": ["Sites are numbered by element in the order of the structure's list, and are given only where an element's atoms differ by 0.05 e or more.", "A Bader charge is not an oxidation state: in a salt it's usually smaller, and in an alloy it also counts how the atoms share the space.", "Our own script averages the atoms' charges, and gives any maximum of the density on a bond between two like atoms of a non-metal or metalloid to those atoms.", "The values leave out spin–orbit coupling.", "The remaining notes are on the crystal's structure and ground state.", "In a wide-gap oxide of Ti, V, Nb, Ta, Mo or W, the gap in r²SCAN is typically 0 to 15% below the measured edge of absorption, by our tests."], "structure": {"cell": {"a": 8.02, "c": 4.909}, "sites": [["Ca", "3e", 0.4231, 0, 0], ["Al", "3f", 0.7428, 0, 0.5], ["Ta", "1a", 0, 0, 0], ["Si", "2d", "1/3", "2/3", 0.456], ["O", "2d", "1/3", "2/3", 0.7816], ["O", "6g", 0.0918, 0.227, 0.7586], ["O", "6g", 0.1551, 0.6833, 0.3199]], "relaxed_in": "r²SCAN", "starting_structure": "a calculated one from the Materials Cloud three-dimensional crystals database, as copied in the data set Massive Atomic Diversity"}, "values": {"mean_charges_e": {"Ca": 1.66, "Al": 2.57, "Ta": 3.05, "Si": 3.31, "O": -1.6}, "charges_of_unlike_sites_e": {"O1": -1.64, "O2": -1.49, "O3": -1.69}, "mean_basin_volumes_Å3": {"Ca": 12.3, "Al": 3.5, "Ta": 8.8, "Si": 2.8, "O": 15.1}}, "ground_state": {"method": "r²SCAN", "program": "our DFT code", "energy_above_hull_meV_per_atom": 13, "magnetic_order": "none"}, "run_times": {"this_property": ["Our DFT code, r²SCAN single point with Bader charges (23 atoms, 180 k-points): 18 s on 4 vCPUs (AMD EPYC)."]}}